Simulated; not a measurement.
{"formula": "CaV2O6", "space_group": "C2/m", "property": "point defect", "of": {"defect": "V on Ca's site"}, "method": {"name": "HSE06 supercell at one k-point, with the atoms held where r²SCAN left them after a search in PBEsol, and corrected for its size", "program": "VASP 6.6.1, with our DFT code for the band gap and the permittivities, and pydefect 0.10.1 for the correction", "known_error": "This sort of defect wasn't checked systematically, but donors' levels deeper than 0.1 eV were 0.3 eV from measured ones on average, and anion vacancies' 0.5 eV."}, "notes": ["Charges from +3 to −3 were calculated, in a supercell of 54 atoms whose images lie 9.5 Å apart. There, at one mean-value k-point, away from Γ, VASP relaxed 34 defect structures with PBEsol, and then, with r²SCAN, the best at each charge that the defect held. A relaxation stops, often at its first step in the second functional, once it is predicted to gain under 4 meV more in the first or 8 meV in the second, and that gain is counted. One that runs out of steps may have up to 50 meV left. The size correction (after Kumagai and Oba) uses a static permittivity of 7.4 to 17.5 by axis.", "Where V has a partly filled d or f shell, its levels are less sure, since its structures and spins are r²SCAN's, and a hybrid too can misplace such a shell.", "The remaining notes are on the crystal's structure and ground state.", "In our tests on thirteen oxides of pentavalent V, the gap in r²SCAN was from 13% narrower than the measured one to 30% wider, and more often wider."], "caution": "Some of these results are doubtful; see the notes after them.", "structure": {"cell": {"a": 10.114, "b": 3.636, "c": 7.131, "beta": 103.5}, "sites": [["Ca", "2a", 0, 0, 0], ["V", "4i", 0.2362, 0, 0.6712], ["O", "4i", 0.0902, 0, 0.7284], ["O", "4i", 0.246, 0, 0.3964], ["O", "4i", 0.3601, 0, 0.874]], "relaxed_in": "r²SCAN", "starting_structure": "a calculated one from the Materials Project"}, "values": {"host_band_gap_eV": 4.51, "stable_charges": [3, 2, 1, 0, -1], "transition_levels": [{"charges": "+3/+2", "above_valence_band_eV": 0.66, "below_conduction_band_eV": 3.85}, {"charges": "+2/+1", "above_valence_band_eV": 1.85, "below_conduction_band_eV": 2.65}, {"charges": "+1/0", "above_valence_band_eV": 3.47, "below_conduction_band_eV": 1.04}, {"charges": "0/-1", "above_valence_band_eV": 3.7, "below_conduction_band_eV": 0.81}]}, "ground_state": {"method": "r²SCAN", "program": "our DFT code", "energy_above_hull_meV_per_atom": 0, "magnetic_order": "none"}, "notes_on_the_results": {"notes": ["VASP then ran HSE06 on five of the defect's structures and on the perfect cell, with the atoms held. Those are the states that were stable in r²SCAN or might become so, and the hybrid hasn't tested any other charge. The valence-band top is the perfect cell's highest level, moved by r²SCAN's step from its k-point to the true top, and the gap of 4.5 eV is HSE06's by our DFT code.", "As the Fermi level rises through the gap, the defect's charge goes from +3 to +2, then +1, then 0, then −1. (+3/+2) lies 0.66 eV above the valence-band top and 3.85 eV below the conduction-band bottom. (+2/+1) lies 1.85 eV above the valence-band top and 2.65 eV below the conduction-band bottom. (+1/0) lies 3.47 eV above the valence-band top and 1.04 eV below the conduction-band bottom. (0/−1) lies 3.70 eV above the valence-band top and 0.81 eV below the conduction-band bottom.", "Counting from the valence-band top, the study from r²SCAN's energies, in the same gap, has (+3/+2) at 1.22 eV; (+2/+1) at 2.08 eV; (+1/0) at 3.17 eV; (0/−1) at 3.73 eV.", "At a charge of +3, it has 6 O at 1.84 to 1.98 Å, where Ca had 6 O at 2.34 Å. At a charge of +2, with one unpaired electron and 77% of the atoms' spin on one V, it has 6 O at 1.88 to 2.02 Å, where Ca had 6 O at 2.34 Å. At a charge of +1, with two unpaired electrons and 72% of the atoms' spin on one V, it has 6 O at 1.97 to 2.01 Å, where Ca had 6 O at 2.34 Å. At a charge of 0, with three unpaired electrons and 51% of the atoms' spin on one V, it has 6 O at 2.02 Å, where Ca had 6 O at 2.34 Å. At a charge of −1, with four unpaired electrons and 75% of the atoms' spin on three V, it has 6 O at 2.00 to 2.04 Å, where Ca had 6 O at 2.34 Å.", "At a charge of −1, HSE06 leaves a force of 2.5 eV/Å, net of any in the perfect cell, on an atom, so that state might gain up to some tenths of an eV by relaxing.", "Places off the site weren't searched at a charge of +3, and so small an ion may lie lower at one. Only the nearest neighbours are listed, so longer bonds may be left out.", "The charge 0 is stable by only 0.11 eV, which is within this method's error, so it may not be stable at all. In such a compound of V, HSE06's gap may be too wide as well as too narrow, and the levels' depths err with it.", "The remaining notes are on the crystal's structure and ground state.", "Only estimates put some other structures of this formula higher, so one may still be lower. They rest partly on stored DFT results in our DFT code's r²SCAN and our DFT code's r²SCAN+rVV10, shifted by a fit to the scale of our DFT code's r²SCAN, and partly on a structure that a learned potential relaxed, and DFT didn't."]}, "run_times": {"this_property": ["Our DFT code, r²SCAN single point (9 atoms, 100 k-points): 4 s on 4 vCPUs (AMD EPYC 9R45).", "Our DFT code, HSE06 single point with band energies (9 atoms, 50 k-points, bands at 4 k-points): 35 s on 16 vCPUs (AMD EPYC).", "Our DFT code, r²SCAN single point with band energies (9 atoms, 162 k-points, bands at 4 k-points): 9 s on 4 vCPUs (AMD EPYC).", "Our DFT code, r²SCAN DFPT Γ-point phonons, permittivity and Born charges with their ground state (9 atoms, 100 k-points, 100-point k-mesh for the density and further k-points of its own for the field's response): 62 s on 4 vCPUs (Intel Xeon Platinum 8488C).", "pydefect, finite-size charge corrections, 38 runs: 2 to 3 s each on 4 vCPUs, summing to 86 s.", "Its runs, timed or not, include those on the perfect crystal, and the semilocal search for the defect's structures."]}}